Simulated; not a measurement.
{"fragment": "C2H4", "formula": "C2H4", "face": "Rh(100)", "about": "Part of a network of reactions for the thermal atomic layer deposition of Rh on itself. The slab was cut from the crystal at rev-vdW-DF2's lattice (a = 3.811 Å), and is 7.6 Å thick, with its lowest 60% of atoms held. In rev-vdW-DF2 its surface energy is 14% above that of the lowest face that was tried, (111). In rev-vdW-DF2's tests of this slab with Cl, CO and an adatom, a finer k-mesh than the energies' moved an energy of adsorption by up to 0.01 eV (0.6%), a wider cell (where the site was the same) by 0.007 eV (0.4%), and more held layers by 0.02 eV (1.1%), where the percentages are of those energies' mean size.", "method": "Plane-wave PAW DFT. rev-vdW-DF2 made the structures and vibrations, from starts that learned potentials proposed, and r²SCAN+rVV10, optB88-vdW and RPBE are single points on those structures. optB88-vdW is close kin to rev-vdW-DF2, so their agreement shows little, and RPBE has no dispersion, so it binds large fragments too weakly. A star marks what is adsorbed. Each fragment is alone in its cell on a clean face, where a film that grows is crowded and rough. Energies are electronic, with no zero-point energy unless they say so. The slab is Rh80, with its lowest 48 atoms held, in a cell of 1.16 nm² by 22.5 Å, with a dipole correction. Its k-mesh is 2×2 shifted for structures and 3×3 for energies, which are extrapolated from a Gaussian smearing of 0.2 eV. Each energy had a search for lower electronic states. rev-vdW-DF2's also tested for a magnet, and the other methods have spin only where it found one. Free molecules and solids were relaxed in rev-vdW-DF2 too, in cells and meshes of their own, and each method has one cutoff for them and the slab. Atoms count as bonded within 1.22 times the sum of their covalent radii plus 0.1 Å, and hollows of different stacking aren't told apart. Wavenumbers are with the slab held still, so by the reduced mass the stretch of a bond to one of its atoms is too low, by up to about half where that atom is much the lighter.", "search": "The learned potential PET-MAD relaxed 40 starts, which were made by docking it at random sites. It then tried 16 changes to the lowest. Another learned potential relaxed 96 more starts. DFT relaxed 5 of the proposed structures.", "known_errors": ["Against 9 binding energies of H, O and small molecules on Ru, Rh and Ir, derived from measurements, the mean absolute error was 0.33 eV (29% of the mean size) in rev-vdW-DF2, 0.49 (43%) in r²SCAN+rVV10, 0.33 (29%) in optB88-vdW and 0.29 (25%) in RPBE. In rev-vdW-DF2, all of them were too strong. RPBE's error is mostly that of NH₃ and two alkanes, which it binds too weakly or not at all. In rev-vdW-DF2, 7 differences between them of over 0.2 eV (0.61 on average) were 25% off, and 100% had the right sign. So rev-vdW-DF2 missed our pass mark (0.2 eV and 25%, with differences under 50% off and 85% right in sign). Trends between faces are barely tested. No measured case had a halogen, a precursor or a large ligand, or was on Mo or a compound.", "A random 75 early fragments were searched again, about three times as hard and from another seed. In rev-vdW-DF2 that found a state over 0.1 eV lower (3% of a mean formation energy) in 6 of them, by at most 0.8 eV. The larger ones among them had had about 50 to 65 starts on PET-MAD, where later ones have 112."], "first_starts_that_became_something_else_on_PET-MAD": {"CH2CH* + H*": 3}, "adsorption_energy_eV": {"reaction": "C2H4(g) → C2H4*", "rev-vdW-DF2": -1.43, "r²SCAN+rVV10": -1.67, "optB88-vdW": -1.4, "RPBE": -0.66, "range": "1.01 eV, 78% of their mean size (0.27 eV without RPBE)", "signs": "agree"}, "formation_energy_eV": {"reaction": "2 CH4(g) → C2H4* + 2 H2(g)", "rev-vdW-DF2": 0.92, "r²SCAN+rVV10": 0.95, "optB88-vdW": 0.92, "RPBE": 1.76, "range": "0.84 eV, 74% of their mean size (0.03 eV without RPBE)", "signs": "agree"}, "desorption": {"about": "Whole, by detailed balance with an ideal gas, assuming that every collision sticks with no barrier, on 15 sites a nm². It may react sooner. The adsorbate's atoms vibrate harmonically on a rigid slab, with imaginary modes and those under 50 cm⁻¹ raised to that, which understates the entropy of what is loosely bound.", "°C": [200, 300, 400], "rev-vdW-DF2_zero_point_change_on_adsorbing_eV": 0.02, "free_energy_of_adsorption_at_10_Pa_eV": {"rev-vdW-DF2": [-0.27, -0.03, 0.2], "r²SCAN+rVV10": [-0.5, -0.27, -0.03], "optB88-vdW": [-0.23, 0.0, 0.24], "RPBE": [0.5, 0.74, 0.97]}, "log10_rate_constant_per_s": {"rev-vdW-DF2": [1.3, 3.9, 5.6], "r²SCAN+rVV10": [-1.2, 1.8, 3.9], "optB88-vdW": [1.7, 4.2, 5.9], "RPBE": [9.5, 10.6, 11.4], "range": [10.7, 8.8, 7.5], "range_without_RPBE": [2.9, 2.4, 2.0]}}, "in_rev-vdW-DF2": {"bonded": "C to 1 Rh (×2)", "bonds_to_the_slab_Å": {"C1–Rh(s)": [2.13], "C4–Rh(s)": [2.13]}, "own_bonds_Å": {"C1–H2": 1.1, "C1–H3": 1.1, "C1–C4": 1.46, "C4–H5": 1.1, "C4–H6": 1.1}, "bader_charge_e": -0.09, "bader_charges_e": {"C1": -0.11, "H2": 0.03, "H3": 0.03, "C4": -0.11, "H5": 0.03, "H6": 0.03}, "work_function_eV": {"clean": 5.37, "with_it": 5.03}, "d_band_centre_of_the_bonded_atoms_when_clean_eV": -1.69, "largest_move_of_a_slab_atom_Å": 0.06, "wavenumbers_cm-1": "78 107 112 376 448 522 711 864 880 955 1075 1168 1366 1405 2938 2947 3006 3031", "poses_and_their_eV_above_it_on_the_structures_mesh": [["C to 1 Rh (×2)", 0.0], ["C to 2 Rh (×2)", 0.02]], "structure_Å": "C1 0.00 0.00 2.10; H2 0.92 -0.48 2.46; H3 -0.91 -0.50 2.46; C4 -0.01 1.46 2.10; H5 0.90 1.95 2.46; H6 -0.94 1.93 2.46; Rh(s) -0.01 -0.59 0.05; Rh(s) -0.01 2.06 0.06"}, "run_times": ["a search for a fragment's poses with the learned potential PET-MAD (86 atoms): 237 s on 16 vCPUs (AMD EPYC).", "relaxations with a learned potential, and not DFT (86 atoms): 13 s on one shared H100.", "rev-vdW-DF2 relaxation of a slab, 6 runs (80 to 86 atoms): 67 to 250 s each on 16 vCPUs (AMD EPYC, Intel Xeon).", "rev-vdW-DF2 single point on a slab, with a search for lower electronic states, 4 runs (80 to 86 atoms): 26 to 672 s each on 16 vCPUs (AMD EPYC, Intel Xeon).", "r²SCAN+rVV10 single point on a slab, with a search for lower electronic states, 2 runs (80 to 86 atoms): 309 to 438 s each on 16 vCPUs (Intel Xeon).", "optB88-vdW single point on a slab, with a search for lower electronic states, 2 runs (80 to 86 atoms): 98 to 285 s each on 16 vCPUs (Intel Xeon).", "RPBE single point on a slab, with a search for lower electronic states, 2 runs (80 to 86 atoms): 41 to 56 s each on 16 vCPUs (AMD EPYC, Intel Xeon).", "rev-vdW-DF2 force constants of an adsorbate by finite differences in the DFT code (86 atoms): 1,377 s on 16 vCPUs (Intel Xeon)."]}